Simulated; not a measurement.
{"formula": "CaZnGa", "space_group": "P6_3/mmc", "property": "relaxed structure and formation energy", "method": {"name": "r²SCAN", "program": "dft", "known_error": "On alloys and other crystals with few anions or none in our tests, it missed measured formation enthalpies by 0.05 eV per atom and volumes by 1.5% on average. Its competing phases and elements may have used any of our builds. Put on one zero, their energies agreed within 0.13 meV per atom in nine of ten, but about one magnetic run in fifty ended in another state."}, "notes": ["A learned potential took the relaxation's first steps, and DFT finished it. No distortion of lower symmetry was looked for, except any that an order of spins or orbitals brings, so the crystal may be unstable against one.", "The hull is built from a list of measured and predicted phases of these elements, in the same method. Most of those were relaxed by a learned potential and then loosely by DFT, which in a few left the potential's cell as it was.", "The states at the Fermi level are averaged over about 0.1 eV.", "A label such as Ca1 counts that element's sites, in the structure's order.", "The formation energy is relative to fcc Ca, hcp Zn and α-Ga."], "values": {"formation_energy_eV_per_atom": -0.472, "energy_above_hull_meV_per_atom": 18, "cohesive_energy_eV_per_atom": 2.6, "band_gap_eV": 0.0, "states_at_fermi_level_per_eV_per_atom": 0.41, "unenhanced_sommerfeld_coefficient_mJ_per_K2_per_mol_of_atoms": 0.96, "density_g_per_cm3": 4.59, "volume_Å3_per_atom": 21.11, "magnetic_order": "none", "dimensions_of_bonding": 3, "is_polar": false, "nearest_neighbours_Å": {"Zn–Ga": 2.58, "Ca–Ga": 3.12, "Ca–Zn": 3.15}, "neighbours": {"Ca1": "6 Zn at 3.15 Å, 6 Ga at 3.21 Å and 2 Ca at 3.67 Å", "Ca2": "6 Ga at 3.12 Å, 6 Zn at 3.18 Å and 2 Ca at 3.67 Å", "Zn": "3 Ga at 2.58 Å and 6 Ca (3 at 3.15 and 3 at 3.18 Å)", "Ga": "3 Zn at 2.58 Å and 6 Ca (3 at 3.12 and 3 at 3.21 Å)"}, "shortest_distances_of_other_pairs_Å": {"Ga–Ga": 3.52, "Zn–Zn": 3.72}, "lowest_mixture_of_other_formulas": [{"formula": "Ca4Zn3Ga5", "space_group": "Pm", "share_of_atoms": 0.667, "formation_energy_eV_per_atom": -0.516, "structure_is_by_analogy": true}, {"formula": "Ca2Zn3Ga", "space_group": "Cm", "share_of_atoms": 0.333, "formation_energy_eV_per_atom": -0.406, "structure_is_from": "the Materials Project"}], "energy_above_that_mixture_meV_per_atom": 7}, "structure": {"cell": {"a": 4.464, "c": 14.681}, "sites": [["Ca", "2a", 0, 0, 0], ["Ca", "2b", 0, 0, 0.25], ["Zn", "4f", "1/3", "2/3", 0.1233], ["Ga", "4f", "1/3", "2/3", 0.6301]], "relaxed_in": "r²SCAN", "before_relaxation": {"source": "a calculated one from the Open Quantum Materials Database", "space_group": "P6_3/mmc", "cell": {"a": 4.515, "c": 14.467}, "sites": [["Ca", "2a", 0, 0, 0], ["Ca", "2b", 0, 0, 0.25], ["Zn", "4f", "1/3", "2/3", 0.1232], ["Ga", "4f", "1/3", "2/3", 0.6299]]}}, "notes_on_the_results": {"notes": ["The crystal lies 18 meV per atom above another structure of this formula, one from our own calculations in space group Imm2. That structure has a formation energy of −0.490 eV per atom and 20.7 Å³ per atom, and is listed with 6 atoms in its primitive cell. On its own mesh of k-points, that structure's gap is zero in r²SCAN.", "No lower state came from starting with parallel spins."]}, "run_times": {"relaxation_and_ground_state": ["The learned potential PET-MAD, first guess at the structure, which DFT may not use (12 atoms): 13 s on 4 vCPUs (AMD EPYC).", "r²SCAN single point, 5 runs (12 atoms): from 7 s (192 k-points, light settings) to 36 s (484 k-points) on 4 vCPUs (Intel Xeon), summing to 1.9 min.", "r²SCAN relaxation, 2 runs (12 atoms, 5 steps): 12 s (243 k-points) and 16 s (484 k-points) on 16 vCPUs (Intel Xeon).", "r²SCAN single point with band energies (12 atoms, 243 k-points, bands at 101 k-points): 30 s on 16 vCPUs (Intel Xeon).", "Together these used 24 vCPU-minutes."]}}